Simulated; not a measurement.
{"formula": "PtSbSe", "space_group": "P2_13", "property": "surface energy and work function", "of": {"face": "(1 1 0)", "termination": "Se, with Pt2SbSe at 1.07 Å beneath it as cut"}, "method": {"name": "r²SCAN on a slab", "program": "dft", "known_error": "In our r²SCAN tests, work functions were 0.2 eV too low on average and up to 0.7 (37 faces of 16 crystals), and five elements' mean surface energies within 21% of measurement; compounds' are untested."}, "notes": ["The surface stress is rough: in our test on one face of a metal, it went from 0.8 to 1.9 N/m with the mesh and the thickness.", "The cut parts a slightly buckled plane of atoms, and a face that ends in the whole plane can have very different values.", "The cut breaks 10.4 Pt–Se (2.66 Å) and 3.5 Pt–Sb (2.65 Å) bonds per nm², for the two new faces together.", "The slab is bare and stoichiometric. A learned potential (PET-OMat) chose its cut and starting positions, from which r²SCAN relaxed it. A reconstruction may have been missed, and no other thickness was tried.", "The values leave out spin–orbit coupling."], "structure": {"cell": {"a": 6.39}, "sites": [["Pt", "4a", 0.0002, 0.0002, 0.0002], ["Sb", "4a", 0.6234, 0.6234, 0.6234], ["Se", "4a", 0.3815, 0.3815, 0.3815]], "relaxed_in": "r²SCAN", "starting_structure": "a calculated one from the Materials Project", "slab": {"atoms": 36, "thickness_A": 13.6, "surface_cell": {"a": 6.39, "b": 9.04, "gamma": 90.0}}}, "values": {"surface_energy_J_per_m2": 0.67, "work_function_eV": 5.05, "tensile_surface_stress_averaged_over_directions_N_per_m": 1.0, "outer_atoms_move_out_from_slab_middle_A": {"Se": -0.05}}, "ground_state": {"method": "r²SCAN", "program": "dft", "energy_above_hull_meV_per_atom": 22, "magnetic_order": "none"}, "notes_on_the_results": {"notes": ["Another cut of this face gives 0.65 J/m²."]}, "run_times": {"this_property": ["The learned potential PET-OMat, first guess at the structure, which DFT may not use (12 atoms): 8 s on 4 vCPUs (AMD EPYC).", "The learned potential PET-OMat, screening and relaxations of candidate slabs, 3 runs (at most 112 atoms): from 74 s (1 face) to 2.8 min (8 faces) on 16 vCPUs (AMD EPYC), summing to 5.5 min.", "r²SCAN relaxation in a fixed cell, 5 runs (cell with vacuum): from 39 s (36 atoms, 16 k-points, 6 steps) to 5.9 min (72 atoms, 12 k-points, 7 steps) on 16 vCPUs (AMD EPYC), summing to 10 min.", "r²SCAN single point, 8 runs: from 23 s (12 atoms, 891 k-points) to 3.8 min (72 atoms, 24 k-points, cell with vacuum) on 16 vCPUs (AMD EPYC), summing to 11 min.", "r²SCAN single point (12 atoms, 648 k-points): 71 s on 4 vCPUs (AMD EPYC).", "Together these used 7.1 vCPU-hours.", "These runs were for 5 cuts of its faces together."]}}